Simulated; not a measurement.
{"formula": "Mg2ZnP2", "space_group": "P3m1", "property": "point defect", "of": {"defect": "interstitial H"}, "method": {"name": "DD-RSH-CAM supercell at one k-point, with the atoms held where r²SCAN left them after a search in PBEsol, and corrected for its size", "program": "VASP 6.6.1, with our DFT code for the band gap and the permittivities, and pydefect 0.10.1 for the correction", "known_error": "Hydrogen's levels were 0.13 eV from measured ones on average in eight semiconductors."}, "notes": ["Charges from +1 to −1 were calculated, in a supercell of 50 atoms whose images lie 9.6 Å apart. There, at one mean-value k-point, away from Γ, VASP relaxed twelve defect structures with PBEsol, and then, with r²SCAN, the best at each charge that the defect held. A relaxation stops, often at its first step in the second functional, once it is predicted to gain under 4 meV more in the first or 8 meV in the second, and that gain is counted. One that runs out of steps may have up to 50 meV left. The size correction (after Kumagai and Oba) uses a static permittivity of 22 to 26 by axis.", "Only its likeliest places were calculated, so a lower one may have been missed. Only the nearest neighbours are listed, so longer bonds may be left out.", "The remaining notes are on the crystal's structure and ground state.", "The gap in r²SCAN is typically 20 to 30% too narrow, by our tests."], "values": {"host_band_gap_eV": 1.76, "stable_charges": [1, -1], "transition_levels": [{"charges": "+1/-1", "above_valence_band_eV": 1.14, "below_conduction_band_eV": 0.63}]}, "structure": {"cell": {"a": 4.015, "c": 6.551}, "sites": [["Mg", "1a", 0, 0, 0], ["Mg", "1b", "1/3", "2/3", 0.3596], ["Zn", "1c", "2/3", "1/3", 0.7272], ["P", "1a", 0, 0, 0.6099], ["P", "1c", "2/3", "1/3", 0.1335]], "relaxed_in": "r²SCAN", "starting_structure": "a calculated one from the Materials Project"}, "ground_state": {"method": "r²SCAN", "program": "our DFT code", "energy_above_hull_meV_per_atom": 15, "magnetic_order": "none"}, "notes_on_the_results": {"notes": ["VASP then ran DD-RSH-CAM on two of the defect's structures and on the perfect cell, with the atoms held. Those are the states that were stable in r²SCAN or might become so, and the hybrid hasn't tested any other charge. The valence-band top is the perfect cell's highest level, moved by r²SCAN's step from its k-point to the true top, and the gap of 1.8 eV is DD-RSH-CAM's by our DFT code. DD-RSH-CAM's share of exact exchange falls from 100% at short range to 11% at long range, which is the inverse of the crystal's electronic permittivity, and is half way between at 0.4 Å.", "As the Fermi level rises through the gap, the defect's charge goes from +1 to −1. (+1/−1) lies 1.14 eV above the valence-band top and 0.63 eV below the conduction-band bottom. It takes more than one electron at once (negative U), and there the charge 0 lies 0.62 eV higher by a hydrogen-like estimate.", "Counting from the valence-band top, the study from r²SCAN's energies, in HSE06's gap of 1.7 eV, has (+1/−1) at 1.10 eV. That puts (+1/−1) 0.55 eV below HSE06's conduction-band bottom.", "At a charge of +1, it has 1 P at 1.47 Å, and one Zn atom has moved 1.0 Å away from it. At a charge of −1, it has 1 Zn at 1.74 Å and 2 Mg at 1.92 to 1.94 Å."]}, "run_times": {"this_property": ["Our DFT code, r²SCAN DFPT permittivity and Born charges with their ground state (5 atoms, 196 k-points, 600-point k-mesh for the density and further k-points of its own for the field's response): 67 s on 4 vCPUs (AMD EPYC).", "Our DFT code, RPA@r²SCAN dielectric matrix at one q-point with its ground state (5 atoms, 9 k-points, 821 empty bands, 150 eV screening cutoff): 16 s on 4 vCPUs (AMD EPYC).", "Our DFT code, DD-RSH-CAM single point (5 atoms, 196 k-points): 22 s on 16 vCPUs (AMD EPYC).", "Our DFT code, DD-RSH-CAM's screened stand-in single point with band energies (5 atoms, 196 k-points, bands at 3 k-points): 36 s on 16 vCPUs (AMD EPYC).", "Our DFT code, r²SCAN single point (5 atoms, 144 k-points): 5 s on 4 vCPUs (AMD EPYC).", "Our DFT code, HSE06 single point with band energies (5 atoms, 196 k-points, bands at 3 k-points): 33 s on 16 vCPUs (AMD EPYC).", "Our DFT code, r²SCAN single point with band energies (5 atoms, 243 k-points, bands at 4 k-points): 6 s on 4 vCPUs (AMD EPYC).", "Our DFT code, r²SCAN DFPT Γ-point phonons, permittivity and Born charges with their ground state (5 atoms, 196 k-points, 600-point k-mesh for the density and further k-points of its own for the field's response): 52 s on 4 vCPUs (AMD EPYC 9R45).", "pydefect, finite-size charge corrections, 14 runs: 2 to 3 s each on 4 vCPUs (AMD EPYC), summing to 37 s.", "Its runs, timed or not, include those on the perfect crystal, and the semilocal search for the defect's structures."]}}